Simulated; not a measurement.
{"formula": "Ta5NbSn2", "space_group": "P-4m2", "property": "Mössbauer parameters", "of": {"nucleus": "119Sn"}, "method": {"name": "r²SCAN", "program": "dft", "known_error": "In our tests its isomer shifts missed 27 measured ones by 0.12 mm/s on average, and its splittings were typically a quarter off, and too large for tin(II)."}, "notes": ["The parameters are for atoms at rest. Velocities are for the γ ray of 23.87 keV. The splitting has the sign of eQVzz, for the excited level's tabulated quadrupole moment Q of −132 mb (Stone, IAEA, INDC(NDS)-0833, 2021).", "The isomer shift is against CaSnO₃ or SnO₂, from the density at the nucleus by a straight line that is fitted to the measured shifts of 27 sites. How well it ranks similar crystals hasn't been tested.", "Spin–orbit coupling is left out, which can move the gradients at and beside Ta and Sn. In our tests it moved some heavy elements' by next to nothing, and Bi's in Bi₂Se₃ by over half."], "structure": {"cell": {"a": 5.314, "c": 5.258}, "sites": [["Ta", "1a", 0, 0, 0], ["Ta", "4k", 0.2525, 0.5, 0.2485], ["Nb", "1d", 0, 0, 0.5], ["Sn", "2g", 0, 0.5, 0.7483]], "relaxed_in": "r²SCAN", "starting_structure": "a calculated one from the Open Quantum Materials Database"}, "values": {"sites": {"Sn": {"isomer_shift_mm_per_s": 1.27, "quadrupole_splitting_mm_per_s": 0.09, "Vzz_1e21_V_per_m2": -1.04, "asymmetry": 0.09, "Vzz_axis": "along c"}}}, "ground_state": {"method": "r²SCAN", "program": "dft", "energy_above_hull_meV_per_atom": 4, "magnetic_order": "none"}, "notes_on_the_results": {"notes": ["By Löwdin's projections, Sn's valence shell holds 1.21 s and 3.12 p electrons, of which the p orbital along the axis of Vzz holds 1.05 electrons, and the two across it 1.03 each on average. These counts move charge from anions to cations, so they compare only between sites with like neighbours, and to about 0.03 electron. In our tests an imbalance of under 0.2 electron followed the gradient poorly. In a few test crystals an s electron was worth about +3.6 mm/s of shift, and a p electron −0.4."]}, "run_times": {"this_property": ["r²SCAN single point with electric field gradients (8 atoms, 2,662 k-points): 21 s on 16 vCPUs (AMD EPYC).", "r²SCAN single point with electric field gradients (8 atoms, 1,296 k-points): 39 s on 4 vCPUs (AMD EPYC).", "r²SCAN single point (8 atoms, 588 k-points): 27 s on 4 vCPUs (AMD EPYC).", "Together these used 10 vCPU-minutes."]}}